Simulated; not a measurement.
{"formula": "C4H4O6Pb", "space_group": "P2_12_12_1", "property": "spin–orbit splittings at the band edges", "method": {"name": "r²SCAN with spin–orbit coupling", "program": "dft", "known_error": "In our tests on 11 semiconductors with no atom heavier than tellurium, r²SCAN's split-off energies were typically 5% under the measured ones (in Carrier and Wei, arXiv:cond-mat/0403409), while its gaps are usually too narrow, and its spin splittings have had only one test against measurement (Sakano et al., arXiv:1205.3005)."}, "notes": ["The bands, and so the gap, were made self-consistent with spin–orbit coupling, with no atom moved.", "Coordinates of k are in the reciprocal axes of the conventional cell.", "The remaining notes are on the crystal's structure and ground state.", "The gap in r²SCAN+rVV10 is typically 20 to 30% too narrow, by our tests.", "With spin–orbit coupling a gap in r²SCAN+rVV10 is usually too narrow, so it needn't be nearer the real one than the gap without."], "caution": "The crystal's structure or ground state is in some doubt; see the notes after the results.", "values": {"r²SCAN_gap_without_the_coupling_eV": 4.32, "r²SCAN_gap_with_the_coupling_eV": 3.99, "valence_top_at": "zone-boundary point k = (0.5, 0, 0)", "conduction_bottom_at": "near k = (0.08, 0, 0)", "valence_spin_splitting_meV": 0, "valence_spin_splitting_coefficient_α_eV_Å": "under 0.05", "conduction_spin_splitting_meV": 22, "conduction_spin_splitting_coefficient_α_eV_Å": 0.17}, "structure": {"cell": {"a": 8.028, "b": 8.181, "c": 8.707}, "sites": [["Pb", "4a", 0.0929, 0.202, 0.2542], ["H", "4a", 0.0306, 0.6012, 0.7171], ["H", "4a", 0.0112, 0.8422, 0.8416], ["H", "4a", 0.1216, 0.8701, 0.464], ["H", "4a", 0.1261, 0.6145, 0.9765], ["C", "4a", 0.0388, 0.0279, 0.6992], ["C", "4a", 0.0707, 0.4975, 0.9428], ["C", "4a", 0.1856, 0.1294, 0.6383], ["C", "4a", 0.2193, 0.3858, 0.9151], ["O", "4a", 0.0277, 0.9439, 0.4318], ["O", "4a", 0.0976, 0.8832, 0.7679], ["O", "4a", 0.1476, 0.2628, 0.5745], ["O", "4a", 0.1695, 0.9266, 0.1472], ["O", "4a", 0.1704, 0.561, 0.3262], ["O", "4a", 0.2236, 0.2507, 0.9859]], "relaxed_in": "r²SCAN+rVV10", "starting_structure": "a measured one from the Crystallography Open Database"}, "ground_state": {"method": "r²SCAN+rVV10", "program": "dft", "energy_above_hull_meV_per_atom": 133, "magnetic_order": "none"}, "notes_on_the_results": {"notes": ["Without the coupling, neither edge is a threefold level that lies clear of the other bands, so no split-off energy is given.", "Spins at the valence edge: the band's two branches lie within 1 meV of each other. Near the zone-boundary point k = (0.5, 0, 0) they have no splitting that is linear in k, or one with a coefficient under 0.05 eV Å. The fit gives about 0.036, which is too small to be resolved here.", "Spins at the conduction edge: the band's two branches lie 22 meV apart. The edge lies 0.065 Å⁻¹ from Γ, where time reversal makes them meet, and 3.8 meV lower than the band there. Near Γ they part by 2αk, with a linear coefficient α of 0.17 eV Å across [0 0 1] and next to nothing along it. The spins turn the opposite way to k as k goes round the point, in Dresselhaus's pattern. Their component along any one axis makes up at most 59% of their squared length, with each direction of k weighted by its splitting squared. But the spin–orbit field that splits the branches keeps less to one axis than the spins do, since they follow it more fully along some axes than along others. The field's share, which is the largest α² over the sum of α² along α's three principal axes, is 51%, and counts as the overall share. Rashba's pattern makes up 0% of the spins' squared length, with the same weights.", "The remaining notes are on the crystal's structure and ground state.", "The ground state's band edges weren't searched for again with spin–orbit coupling, so its gap with that may be too wide."]}, "run_times": {"this_property": ["r²SCAN single point, 2 runs (60 atoms): 11 s (3×3×3 k-mesh) and 36 s (96 k-points) on 16 vCPUs (AMD EPYC).", "r²SCAN single point with band energies, 2 runs (60 atoms, 3×3×3 k-mesh): 15 s (bands at 8 k-points) and 33 s (bands at 42 k-points) on 16 vCPUs (AMD EPYC).", "r²SCAN+SOC single point with band energies (60 atoms, 3×3×3 k-mesh, with a search for the band edges over many further k-points): 3.5 min on 16 vCPUs (AMD EPYC).", "Together these used 82 vCPU-minutes."]}}